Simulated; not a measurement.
{"formula": "Na3PdIn3O8", "space_group": "R-3m", "property": "spin–orbit splittings at the band edges", "method": {"name": "r²SCAN with spin–orbit coupling", "program": "dft", "known_error": "In our tests on 11 semiconductors with no atom heavier than tellurium, r²SCAN's split-off energies were typically 5% under the measured ones (in Carrier and Wei, arXiv:cond-mat/0403409), while its gaps are usually too narrow, and its spin splittings have had only one test against measurement (Sakano et al., arXiv:1205.3005)."}, "notes": ["The bands, and so the gap, were made self-consistent with spin–orbit coupling, with no atom moved.", "The crystal has an inversion, which with time reversal keeps every level twofold, so no band's spins are split.", "Coordinates of k are in the reciprocal axes of the conventional cell.", "The remaining notes are on the crystal's structure and ground state.", "The gap of an oxide of Zn, Cd, In or tetravalent Sn in r²SCAN is often half the real one."], "values": {"r²SCAN_gap_without_the_coupling_eV": 2.08, "r²SCAN_gap_with_the_coupling_eV": 2.05, "valence_top_at": "Γ", "conduction_bottom_at": "zone-boundary point k = (0, 0.5, 1)", "valence_spin_splitting_meV": 0, "valence_spin_splitting_coefficient_α_eV_Å": 0, "conduction_spin_splitting_meV": 0, "conduction_spin_splitting_coefficient_α_eV_Å": 0}, "structure": {"cell": {"a": 6.4, "c": 16.287}, "sites": [["Na", "9d", 0.5, 0, 0.5], ["Pd", "3a", 0, 0, 0], ["In", "9e", 0.5, 0, 0], ["O", "6c", 0, 0, 0.2624], ["O", "18h", 0.1547, 0.8453, 0.0668]], "relaxed_in": "r²SCAN", "starting_structure": "a calculated one from the Alexandria database"}, "ground_state": {"method": "r²SCAN", "program": "dft", "energy_above_hull_meV_per_atom": 0, "magnetic_order": "none"}, "notes_on_the_results": {"notes": ["Without the coupling, the valence edge at Γ has three levels within 127 meV. With it, the second pair of levels there lies 58 meV lower than the first, and the third 173 meV lower. The closest fit to one threefold level has a split-off energy of 77 meV, with the reverse of the coupling's sign in p orbitals. That doesn't count as a value, since unrelated levels can fit an energy so far under their spread by chance.", "Without the coupling, the conduction edge isn't a threefold level that lies clear of the other bands, so it gets no split-off energy."]}, "run_times": {"this_property": ["r²SCAN+SOC single point with band energies (15 atoms, 4×4×4 k-mesh, with a search for the band edges over many further k-points): 10 s on 16 vCPUs (AMD EPYC)."]}}